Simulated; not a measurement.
{"material": "amorphous SiO₂/largely crystalline HfO₂ with an oxide layer of 75% Al and 25% W", "family": "dipole layers between amorphous silica and largely crystalline hafnia", "design": {"dopant": "W", "codopant": "Al", "share": 75}, "added_cations_1e14_per_cm2": {"Al": 5.44, "W": 1.81}, "method": "Learned potentials made this structure. NEP89 quenched the two films, and PET-MAD relaxed them, and then, with every mass set to 25 u, melted the middle of the stack at 5000 K, held it at 3200 K for 4.5 ps, cooled it to 1400 K in 9 ps and then to 100 K, and relaxed it. r²SCAN at 500 eV (PAW, Γ point, dipole correction) then relaxed it for up to 12 steps, towards 0.12 eV/Å. Atoms tagged 0 stayed where the potentials put them, and those tagged 2 moved as one body. The undoped stacks' and crystalline oxides' values were calculated beforehand in the DFT code, with the same PAW files. A threshold shift is the vacuum step of a blank, which is the same stack with a layer of HfO₂, less this stack's.", "check_against_measurements": "This method missed its check: for six elements, differences between mean shifts were 0.32 V off, where 0.25 was allowed and predicting no change gives 0.44. That supports a large change's direction, and not its size. The other quantities are unchecked. Measured with Al alone, in other stacks: +40 mV for each 10¹⁴/cm² (Suarez-Segovia et al., IEEE Electron Device Letters), and +0.12 V for 0.56 nm of its oxide (Zheng et al., IEEE Transactions on Electron Devices, 2022). No measured shift was compared for W.", "limits": "There is no silicon channel, gate metal or fixed charge, and the layer was put at the interface by hand. The potentials have no explicit long-range electrostatics. PET-MAD's energies favour large dipoles more than r²SCAN's do, so it probably exaggerates differences between layers. The slab's free faces can set its gap. The melt's height is fixed by an assumed volume for each oxide, which the added thickness mostly repeats.", "note": "This is one small glass. Its step scatters from glass to glass by 0.6 to 1.2 V, depending on the layer, so only the mean of many is a prediction. A state's shares are as the DFT code divides it among the atoms, and another division would give other shares.", "zero_of_the_shifts": "The blank only adds HfO₂ to HfO₂, which should shift nothing, yet its vacuum step lies 0.26 ± 0.05 V from that of the stack with no layer, for an unknown cause. So the zero of these shifts is unsure by about that much, and those from the blank were mostly more negative than the measured ones.", "threshold_shift_of_all_cells_V": {"mean": 0.065, "standard_error": 0.077, "cells": 125, "mean_from_the_stack_with_no_layer": 0.329}, "r2SCAN": {"vacuum_step_hafnia_less_silica_eV": -2.382, "slab_gap_eV": 3.186, "highest_filled_state_shares": {"O": 0.96, "Si": 0.02, "Hf": 0.01, "Al": 0.0, "W": 0.0}, "lowest_empty_state_shares": {"O": 0.38, "Si": 0.01, "Hf": 0.03, "Al": 0.0, "W": 0.57}, "threshold_shift_V": 1.092, "largest_force_left_eV_per_angstrom": 0.118, "dopants": {"Al": {"effective_coordination_number": 3.92, "oxygen_bond_angstrom": 1.761, "share_of_its_oxygens_on_Si": 0.19, "share_of_its_oxygens_on_Hf": 0.71}, "W": {"effective_coordination_number": 4.42, "oxygen_bond_angstrom": 1.824, "share_of_its_oxygens_on_Si": 0.22, "share_of_its_oxygens_on_Hf": 0.56}}, "Si_O_Si_bridges": 43, "oxygens_on_one_Si": 10, "O_O_bonds": 0}, "structure_from_the_learned_potentials": {"cell_angstrom": [10.5, 10.5, 29.0], "elements": "O O O Si O Si Si Si Si O O O Si O O Si O O Si O Si O O Si O Si O Si O Si O O O O O Si O O Si O Si O O O O O O Si O O O O O O O Si O Si Si Si Si O Si O O O O O Si O O O O Hf O Hf Hf O O O O O O O O O Hf Hf O O O Hf O Hf O O O O Hf O Hf O O O Hf O Hf Hf O O O O Hf Hf Hf O Hf Hf O Hf O O O Hf Hf Hf O O O Hf O Hf O O O O O O O O Hf O O O Al Al O O O O O Al O W O O O O Al O O O W Al O Al O", "tags": "10100111100101111100001100001000111111010101001000010001111010110101010022122122122221112121112222212211211121221221111211112212122111212111122211111111111111111111111", "positions_angstrom": [[2.9, 5.088, 10.026], [8.64, 5.703, 7.547], [2.366, 9.793, 9.006], [5.654, 4.928, 6.737], [6.681, 10.021, 8.847], [5.948, 0.931, 9.111], [9.7, 4.172, 14.073], [2.049, 7.878, 12.458], [1.541, 4.777, 9.259], [6.353, 4.644, 8.184], [8.553, 8.902, 7.429], [1.529, 2.534, 12.389], [1.719, 0.686, 8.528], [8.122, 1.053, 11.997], [9.28, 6.459, 11.378], [9.177, 10.464, 11.389], [4.598, 0.515, 9.916], [0.176, 0.36, 11.829], [2.967, 1.622, 5.959], [2.766, 3.223, 5.648], [8.082, 9.222, 8.926], [2.188, 3.916, 8.017], [7.849, 7.91, 9.831], [1.51, 1.238, 11.481], [8.873, 7.211, 5.4], [7.969, 4.474, 8.394], [9.904, 9.843, 5.388], [2.728, 4.519, 6.602], [9.441, 4.188, 12.472], [0.227, 0.651, 5.929], [0.451, 7.987, 6.77], [4.494, 1.259, 5.466], [6.785, 3.413, 12.449], [9.082, 10.224, 9.773], [8.357, 4.474, 9.951], [2.708, 8.296, 9.471], [1.447, 1.555, 9.869], [5.005, 5.412, 11.476], [8.563, 2.838, 6.006], [2.869, 0.382, 11.845], [8.208, 5.837, 5.976], [6.724, 1.98, 10.081], [2.876, 1.287, 7.553], [5.395, 1.34, 12.264], [8.455, 3.114, 7.62], [5.592, 3.574, 5.872], [0.844, 4.506, 14.34], [9.53, 8.482, 6.216], [0.432, 0.506, 7.545], [6.58, 5.996, 5.929], [1.726, 0.815, 5.267], [1.78, 8.299, 10.858], [4.114, 5.325, 6.863], [0.811, 6.047, 8.556], [7.326, 1.817, 5.591], [8.189, 7.655, 11.406], [5.13, 9.368, 11.991], [4.44, 0.275, 11.515], [3.678, 6.114, 10.969], [1.43, 6.865, 7.304], [6.805, 1.995, 11.723], [1.761, 5.754, 6.153], [9.516, 4.885, 11.027], [0.397, 4.358, 10.326], [8.563, 4.352, 5.32], [2.663, 6.376, 12.234], [5.712, 1.647, 7.704], [3.999, 7.505, 10.131], [5.797, 2.002, 6.134], [8.834, 9.015, 12.062], [2.737, 7.598, 7.934], [9.898, 2.016, 5.625], [8.295, 2.991, 21.92], [9.769, 9.99, 23.304], [3.284, 8.507, 13.444], [9.771, 2.99, 23.304], [1.932, 8.24, 22.201], [6.806, 3.188, 17.843], [0.565, 4.738, 23.672], [3.045, 6.49, 21.917], [1.386, 9.916, 14.965], [5.766, 6.492, 21.723], [8.624, 1.241, 23.733], [3.372, 4.74, 23.731], [8.293, 6.493, 21.921], [4.899, 9.154, 15.246], [8.33, 2.203, 18.793], [2.906, 8.797, 15.606], [0.564, 8.24, 23.675], [3.72, 3.83, 13.773], [5.765, 9.99, 21.723], [2.862, 9.864, 18.77], [7.305, 5.102, 20.099], [2.235, 6.433, 18.711], [0.518, 2.989, 21.716], [5.813, 1.239, 23.68], [3.047, 2.99, 21.916], [8.624, 8.242, 23.733], [4.519, 2.989, 23.307], [1.842, 0.929, 19.969], [7.182, 1.241, 22.208], [3.371, 1.241, 23.73], [4.047, 6.311, 19.392], [9.206, 5.377, 15.032], [7.184, 4.741, 22.207], [7.126, 0.963, 19.923], [6.01, 6.513, 19.453], [0.454, 6.069, 15.868], [0.516, 9.989, 21.718], [9.527, 3.9, 19.208], [0.516, 6.49, 21.718], [8.625, 4.742, 23.732], [9.191, 6.002, 19.568], [7.18, 8.241, 22.21], [1.934, 4.738, 22.201], [1.718, 8.463, 19.939], [0.734, 0.82, 16.316], [10.462, 9.865, 19.802], [0.036, 6.514, 18.008], [4.516, 9.989, 23.308], [6.248, 4.206, 15.169], [9.815, 1.312, 19.807], [1.28, 2.415, 17.766], [5.375, 4.606, 13.222], [1.933, 1.24, 22.2], [9.769, 6.49, 23.304], [7.924, 6.668, 18.241], [5.813, 4.739, 23.677], [0.079, 9.825, 17.795], [4.516, 6.488, 23.307], [5.768, 2.989, 21.722], [9.006, 8.297, 17.486], [6.655, 8.328, 20.058], [6.817, 7.389, 12.242], [3.371, 8.24, 23.729], [2.878, 8.09, 17.626], [0.564, 1.241, 23.672], [6.818, 1.02, 15.497], [1.657, 4.724, 19.96], [1.974, 7.107, 15.326], [0.798, 2.885, 19.619], [3.044, 9.99, 21.917], [8.293, 9.991, 21.92], [5.812, 8.24, 23.682], [8.475, 1.432, 15.41], [2.327, 3.374, 16.733], [1.96, 5.069, 17.103], [9.362, 8.245, 19.651], [9.592, 0.078, 15.066], [2.589, 0.092, 16.972], [0.633, 8.095, 13.176], [6.112, 10.015, 19.925], [4.072, 3.288, 16.989], [5.539, 8.242, 13.441], [9.875, 7.913, 15.712], [7.375, 9.239, 17.1], [7.017, 8.926, 14.224], [4.716, 10.116, 18.979], [6.507, 9.85, 15.703], [5.61, 5.707, 17.472], [9.248, 2.743, 14.608], [9.15, 1.631, 17.104], [5.675, 4.079, 16.816], [2.079, 3.293, 13.817], [1.864, 2.358, 15.347], [10.396, 9.084, 14.418], [5.209, 6.578, 14.028]]}, "structure_after_r2SCAN": {"cell_angstrom": [10.5, 10.5, 29.0], "elements": "O O O Si O Si Si Si Si O O O Si O O Si O O Si O Si O O Si O Si O Si O Si O O O O O Si O O Si O Si O O O O O O Si O O O O O O O Si O Si Si Si Si O Si O O O O O Si O O O O Hf O Hf Hf O O O O O O O O O Hf Hf O O O Hf O Hf O O O O Hf O Hf O O O Hf O Hf Hf O O O O Hf Hf Hf O Hf Hf O Hf O O O Hf Hf Hf O O O Hf O Hf O O O O O O O O Hf O O O Al Al O O O O O Al O W O O O O Al O O O W Al O Al O", "tags": "10100111100101111100001100001000111111010101001000010001111010110101010022122122122221112121112222212211211121221221111211112212122111212111122211111111111111111111111", "positions_angstrom": [[2.988, 5.153, 9.916], [8.64, 5.703, 7.547], [2.377, 9.793, 9.016], [5.654, 4.928, 6.737], [6.681, 10.021, 8.847], [5.967, 0.934, 9.099], [9.884, 4.023, 14.003], [2.244, 7.76, 12.397], [1.589, 4.8, 9.243], [6.353, 4.644, 8.184], [8.553, 8.902, 7.429], [1.659, 2.493, 12.285], [1.719, 0.686, 8.528], [8.165, 0.965, 12.009], [9.396, 6.408, 11.332], [9.245, 10.414, 11.382], [4.628, 0.522, 9.92], [0.248, 0.307, 11.824], [2.967, 1.622, 5.959], [2.766, 3.223, 5.648], [8.082, 9.222, 8.926], [2.188, 3.916, 8.017], [7.915, 7.88, 9.796], [1.586, 1.161, 11.448], [8.873, 7.211, 5.4], [7.969, 4.474, 8.394], [9.904, 9.843, 5.388], [2.728, 4.519, 6.602], [9.531, 4.129, 12.434], [0.227, 0.651, 5.929], [0.451, 7.987, 6.77], [4.494, 1.259, 5.466], [6.927, 3.392, 12.351], [9.103, 10.204, 9.772], [8.418, 4.445, 9.935], [2.794, 8.299, 9.435], [1.458, 1.536, 9.865], [5.184, 5.362, 11.31], [8.563, 2.838, 6.006], [2.94, 0.295, 11.832], [8.208, 5.837, 5.976], [6.797, 1.94, 10.061], [2.876, 1.287, 7.553], [5.448, 1.362, 12.254], [8.455, 3.114, 7.62], [5.592, 3.574, 5.872], [1.038, 4.351, 14.222], [9.53, 8.482, 6.216], [0.432, 0.506, 7.545], [6.58, 5.996, 5.929], [1.726, 0.815, 5.267], [1.91, 8.209, 10.83], [4.114, 5.325, 6.863], [0.811, 6.047, 8.556], [7.326, 1.817, 5.591], [8.325, 7.604, 11.338], [5.308, 9.391, 11.985], [4.522, 0.259, 11.513], [3.864, 6.108, 10.834], [1.43, 6.865, 7.304], [6.885, 1.948, 11.693], [1.761, 5.754, 6.153], [9.596, 4.83, 10.992], [0.494, 4.331, 10.328], [8.563, 4.352, 5.32], [2.917, 6.297, 12.165], [5.712, 1.647, 7.704], [4.143, 7.539, 10.047], [5.797, 2.002, 6.134], [8.977, 8.935, 12.028], [2.737, 7.598, 7.934], [9.898, 2.016, 5.625], [8.771, 2.66, 21.707], [10.244, 9.659, 23.091], [3.484, 8.418, 13.359], [10.246, 2.659, 23.092], [2.407, 7.909, 21.988], [7.26, 2.907, 17.604], [1.04, 4.407, 23.459], [3.52, 6.159, 21.704], [1.604, 9.707, 14.865], [6.241, 6.161, 21.51], [9.099, 0.91, 23.52], [3.848, 4.409, 23.518], [8.769, 6.162, 21.708], [5.137, 9.076, 15.156], [8.74, 1.998, 18.672], [3.159, 8.617, 15.479], [1.04, 7.91, 23.462], [3.903, 3.785, 13.686], [6.24, 9.66, 21.51], [3.303, 9.586, 18.61], [7.735, 4.766, 19.888], [2.671, 6.164, 18.501], [0.994, 2.658, 21.504], [6.288, 0.909, 23.467], [3.522, 2.66, 21.703], [9.1, 7.912, 23.52], [4.994, 2.658, 23.094], [2.281, 0.628, 19.781], [7.657, 0.911, 21.995], [3.847, 0.91, 23.517], [4.469, 6.023, 19.206], [9.426, 5.176, 15.038], [7.659, 4.41, 21.994], [7.578, 0.66, 19.75], [6.431, 6.186, 19.259], [0.743, 5.852, 15.753], [0.991, 9.658, 21.505], [9.987, 3.647, 19.055], [0.992, 6.16, 21.505], [9.1, 4.412, 23.519], [9.607, 5.74, 19.367], [7.655, 7.911, 21.997], [2.409, 4.408, 21.988], [2.148, 8.161, 19.745], [1.017, 0.625, 16.18], [10.866, 9.588, 19.608], [0.437, 6.244, 17.872], [4.991, 9.659, 23.095], [6.529, 4.024, 14.942], [10.243, 1.037, 19.615], [1.698, 2.166, 17.584], [5.519, 4.596, 13.089], [2.408, 0.91, 21.988], [10.245, 6.16, 23.091], [8.308, 6.402, 18.056], [6.289, 4.409, 23.464], [0.352, 9.576, 17.614], [4.992, 6.158, 23.094], [6.243, 2.659, 21.51], [9.276, 8.095, 17.342], [7.076, 8.007, 19.85], [6.941, 7.32, 12.154], [3.847, 7.909, 23.516], [3.315, 7.834, 17.464], [1.039, 0.91, 23.459], [7.084, 0.901, 15.477], [2.156, 4.403, 19.771], [2.232, 6.923, 15.216], [1.245, 2.61, 19.427], [3.519, 9.66, 21.704], [8.768, 9.66, 21.707], [6.287, 7.909, 23.469], [8.751, 1.256, 15.313], [2.711, 3.134, 16.529], [2.345, 4.821, 16.906], [9.751, 7.971, 19.504], [9.813, -0.118, 14.947], [2.873, -0.158, 16.859], [0.821, 7.902, 13.107], [6.576, 9.704, 19.693], [4.446, 2.986, 16.8], [5.741, 8.18, 13.364], [10.12, 7.691, 15.6], [7.651, 9.073, 17.016], [7.244, 8.826, 14.151], [5.157, 9.856, 18.788], [6.754, 9.726, 15.638], [6.008, 5.361, 17.314], [9.492, 2.562, 14.495], [9.541, 1.439, 16.972], [6.059, 3.756, 16.601], [2.287, 3.184, 13.692], [2.14, 2.161, 15.16], [10.602, 8.893, 14.329], [5.397, 6.518, 13.979]]}, "run_times": ["melt and quench of 2 cells with the learned potential PET-MAD, 64 runs (167 atoms): 2,477 to 5,431 s each on 4 vCPUs (AMD EPYC, Intel Xeon).", "r²SCAN relaxation, 128 runs (167 atoms): 90 to 1,024 s each on 16 vCPUs (AMD EPYC, Intel Xeon).", "HSE06 single point, 4 runs (167 atoms): 403 to 511 s each on 16 vCPUs (AMD EPYC)."]}